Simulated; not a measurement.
{"title": "Diffusion of Zn through MoP, by Mo vacancies", "series": ["Guests in MoP, on the Mo site", "Zn in conducting borides, oxides and phosphides, on a metal's site"], "method": "Plane-wave PAW DFT in our DFT code, in a neutral periodic cell of the ideal crystal, of fixed size, at 0 K, with no zero-point energy or spin–orbit coupling. The learned potentials PET-MAD-S 1.6 and PET-OMat-S 1.0 proposed starting structures, and give none of the values. r²SCAN relaxed them with quicker settings: a 2×2×2 k-mesh, a smearing of 0.2 eV, coarser grids, larger cores for a host's late metals, and plane waves that fade out around 390 eV. r²SCAN's energies are single points at those structures, on a 5×5×5 mesh (interpolated from a coarser one) with that cutoff at 450 eV and a search for lower electronic and magnetic states, and are extrapolated from a smearing of 0.1 eV to none. PBEsol, RPBE and optB86b-vdW gave single points on the coarse mesh, with spin only where r²SCAN has moments and with those structures stretched to each one's own lattice, and take r²SCAN's correction for the mesh.", "search": "As the barrier was high, each potential led a search of its own. In the one that is kept, the potential found 13 forms and tried 169 paths between them. Over both, r²SCAN made 44 relaxations, screened the saddles that could matter by single points, and made 51 climbing-image elastic bands, from bent starts. No saddle's vibrations were calculated. The search allows one vacancy, within 5.8 Å of the guest, and at most one host atom on a wrong site, so it leaves out clusters of vacancies. This is diffusion through the perfect lattice, while in a real film grain boundaries are often much faster.", "definitions": "The migration barrier is the highest saddle of the lowest path found on which the guest can travel without end, over the defect's lowest form. The pair has to travel as a whole, so the vacancy must also get round the guest, or leave it and come back. A binding energy is positive where the two attract. The activation energies are the highest saddle over the lone guest on its site, with and without the cost of making the vacancy, and hold at low temperature while few guests are paired. But where a vacancy costs less than the binding energy, most guests on these sites are paired in equilibrium, so the one with equilibrium vacancies counts from the pair, and equals the migration barrier. Clusters aren't allowed for. A guest that prefers another sort of site has to pay that difference too. A removed host atom goes to a reservoir at either of two limits. Each is where the host meets that pure element (body-centred cubic Mo; black P) or, if that comes first, where the other element's vacancies cost nothing. Each method has its own limits, which are named as in r²SCAN. These are outer bounds, which ignore antisites, the host's other compounds and any that the guest would form. A relaxation volume is by how much the defect would swell the crystal at a fixed shape (which the bulk modulus also assumes), and directions are on the conventional cell's three axes.", "known_errors": "Against measurements, the main method's activation energies with equilibrium vacancies, taken at a pure element's chemical potential or midway between the two and not at these records' narrower limits, were 51% off on average (2.25 eV, and at worst 101% too high, for Mo in MoSi₂) for 10 cases in TiC, ZrC, NbC, NiAl, MoSi₂, TiSi₂, CoSi₂ and TiN, and 9 were too high. That misses our mark for the values. The other functionals erred alike. The cell's size and the search's limits explain a part. The rest, which wasn't tested, is probably that real samples are off stoichiometry, and diffuse by clusters of defects or along boundaries. So diffusion in a real film may be many decades faster. The barrier wasn't checked apart from the other terms. In tests, a final mesh 1.6 times as dense moved 9 barriers by 0.01 eV on average (0.4% of their size, and 0.03 eV at most), and 21 vacancies' formation energies by 0.03 eV on average (1.4% of their size, and 0.13 eV at most). Cells of twice the size moved 14 barriers by 0.09 eV on average (3.0% of their size, and 0.39 eV at most), and 12 vacancies' formation energies by 0.07 eV on average (2.3% of their size, and 0.29 eV at most). VASP in our DFT code's place moved 7 barriers by 0.01 eV on average (0.3% of their size, and 0.02 eV at most), and 4 vacancies' formation energies by 0.01 eV on average (0.3% of their size, and 0.02 eV at most). The search can miss a lower path or form. Of 53 routes that a test searched again, twice as hard and with other potentials, 4 ended with a saddle or a resting form over 0.1 eV lower, and 2 with one that much higher, by up to 23% of the barrier. Binding energies are less sure in proportion. The denser mesh moved 7 of them by 0.03 eV on average (9% of their size, and 0.06 eV at most), and the larger cells moved 10 by 0.04 eV (10%, and 0.14 eV at most).", "doubts": ["Some of these results are doubtful; see the notes after them."], "host": {"name": "MoP", "structure": "WC type", "space_group": "P-6m2 (187)", "r²SCAN lattice constants, Å": [3.236, 3.236, 3.181], "r²SCAN bulk modulus, GPa": 233, "supercell": "128 sites, at least 12.73 Å from their images", "formation energy, eV per atom": {"r²SCAN": -0.71, "PBEsol": -0.76, "RPBE": -0.63, "optB86b-vdW": -0.69}, "r²SCAN mean Bader charges, e": {"Mo": 0.81, "P": -0.81}, "r²SCAN chemical potentials, in eV from the pure elements'": {"Mo-rich": {"Mo": 0.0, "P": -1.41}, "P-rich": {"Mo": -1.41, "P": 0.0}}}, "values": {"migration barrier, eV": {"r²SCAN": 3.82, "PBEsol": 3.92, "RPBE": 3.66, "optB86b-vdW": 3.72}, "vacancy's formation energy, eV": {"against pure Mo": {"r²SCAN": 2.31, "PBEsol": 2.41, "RPBE": 2.08, "optB86b-vdW": 2.24}, "Mo-rich": {"r²SCAN": 2.31, "PBEsol": 2.41, "RPBE": 2.08, "optB86b-vdW": 2.24}, "P-rich": {"r²SCAN": 0.9, "PBEsol": 0.88, "RPBE": 0.82, "optB86b-vdW": 0.87}}, "activation energy with equilibrium vacancies, eV": {"Mo-rich": {"r²SCAN": 5.89, "PBEsol": 6.11, "RPBE": 5.5, "optB86b-vdW": 5.73}, "P-rich": {"r²SCAN": 4.48, "PBEsol": 4.59, "RPBE": 4.24, "optB86b-vdW": 4.36}}, "binding energy of the lowest pair, eV": {"r²SCAN": 0.25, "PBEsol": 0.22, "RPBE": 0.24, "optB86b-vdW": 0.23}, "activation energy at a fixed concentration of vacancies, eV": {"r²SCAN": 3.58, "PBEsol": 3.7, "RPBE": 3.42, "optB86b-vdW": 3.49}, "r²SCAN binding energy of a pair 5.6 Å apart, partly with the quicker settings, eV": 0.03, "the path's highest hop that moves the guest": {"in which": "the guest moves 3.02 Å and an atom of Mo moves 1.68 Å", "its top over the lowest pair, eV": {"r²SCAN": 3.82, "PBEsol": 3.92, "RPBE": 3.63, "optB86b-vdW": 3.72}}, "directions": "That barrier is for travel along [0 1 0] or any equivalent. A vacancy that goes further than 5.8 Å from the guest wasn't tried, and might open more directions at that barrier.", "migration barrier within the (0 0 1) plane or any equivalent (an upper bound), eV": {"r²SCAN": 3.87, "PBEsol": 3.92, "RPBE": 3.66, "optB86b-vdW": 3.72}, "migration barrier in all three dimensions (an upper bound), eV": {"r²SCAN": 5.21, "PBEsol": 5.08, "RPBE": 4.91, "optB86b-vdW": 5.06}, "agreement": "r²SCAN, PBEsol, RPBE and optB86b-vdW put the migration barrier from 3.66 to 3.92 eV, a spread of 7% of r²SCAN's value."}, "rates": {"about": "Each is log₁₀ of a rate in s⁻¹, as ν exp(−E/kT) with that functional's energy. ν is 4.6 THz, the frequency in a sine-shaped well of the limiting hop's r²SCAN height, length and mass. That leaves out the entropy and the number of equivalent hops, which can add two or more decades, and an error of 0.1 eV is 0.75 decades at 400 °C.", "one pair's passages over the highest saddle": {"100 °C": {"r²SCAN": -39.0, "PBEsol": -40.3, "RPBE": -36.8, "optB86b-vdW": -37.6}, "400 °C": {"r²SCAN": -16.0, "PBEsol": -16.7, "RPBE": -14.7, "optB86b-vdW": -15.2}, "800 °C": {"r²SCAN": -5.3, "PBEsol": -5.8, "RPBE": -4.5, "optB86b-vdW": -4.8}}}, "the lowest form, in r²SCAN": {"form": "The guest is on a site of Mo, 0.16 Å from its centre. Empty site: Mo (3.2 Å from the guest).", "guest's nearest atoms' distances, Å": {"P": [2.49, 2.49, 2.52, 2.53, 2.57, 2.57], "Mo": [3.07, 3.16, 3.18, 3.18]}, "guest's Bader charge, e": 0.72, "guest's Bader volume, Å³": 11.2, "guest's moment, μB": 0.0, "relaxation volume, Å³": 1.2, "atoms around the guest (x y z from it, Å)": "P 1.61 -0.85 -1.69; P 1.61 -0.85 1.70; P -1.73 -0.81 -1.65; P -1.73 -0.81 1.65; P -0.07 2.00 -1.61; P -0.07 2.00 1.62; Mo 1.54 -2.66 0.00; Mo -1.71 -2.66 0.00; Mo -0.09 0.12 -3.17; Mo -0.09 0.12 3.18; Mo 1.54 2.96 0.00; Mo -3.35 0.14 0.00; Mo -1.71 2.94 0.00"}, "the highest saddle, in r²SCAN": {"on a hop in which": "the guest moves 3.02 Å and an atom of Mo moves 1.68 Å", "guest's nearest atoms' distances, Å": {"P": [2.33, 2.36, 2.63, 2.66, 2.69, 2.74], "Mo": [2.45, 2.53]}, "guest's Bader charge, e": 0.49, "guest's Bader volume, Å³": 11.7, "guest's moment, μB": 0.0, "relaxation volume, Å³": 9.6, "atoms around the guest (x y z from it, Å)": "P 0.12 -1.47 -1.80; P 0.17 -1.36 1.92; Mo 0.06 2.45 0.02; Mo -0.85 -2.38 0.14; P -1.57 1.40 -1.58; P -1.57 1.41 1.63; P 1.67 1.40 -1.58; P 1.68 1.41 1.63"}, "path": {"about": "Energies here are r²SCAN's with the quicker settings, over form A, which is the lowest with the final ones. These hops can be repeated without end, and each round advances the guest by 3.24 Å along [0 1 0] on average.", "forms": {"A": {"energy, eV": 0.0, "form": "The guest is on a site of Mo, 0.16 Å from its centre. Empty site: Mo (3.2 Å from the guest)."}, "B": {"energy, eV": 3.67, "form": "The guest is on a site of Mo, 0.17 Å from its centre. Empty or shared sites: Mo (3.1 Å from the guest), Mo (3.1 Å from the guest). An atom of Mo (3.0 Å from the guest) lies off the sites, 2.24 Å from an atom of P."}, "C": {"energy, eV": 3.31, "form": "The guest is on a site of Mo, 0.64 Å from its centre. Empty or shared sites: Mo (3.4 Å from the guest), Mo (3.8 Å from the guest). An atom of Mo (2.6 Å from the guest) lies off the sites, 2.25 Å from an atom of P."}}, "hops": [{"from": "A", "to": "B", "in which": "the guest moves 3.02 Å and an atom of Mo moves 1.68 Å", "top, eV": 3.73}, {"from": "B", "to": "A", "in which": "the guest moves 3.02 Å and an atom of Mo moves 1.68 Å", "top, eV": 3.73}, {"from": "A", "to": "C", "in which": "an atom of Mo moves 1.94 Å", "top, eV": 3.84}, {"from": "C", "to": "C", "in which": "the guest moves 0.96 Å", "top, eV": 3.36}, {"from": "C", "to": "A", "in which": "an atom of Mo moves 1.94 Å", "top, eV": 3.84}]}, "notes_on_the_results": {"doubts": ["The final run for another saddle fell 0.10 eV into another electronic or magnetic state, and the atoms weren't relaxed again."]}, "run_times": ["r²SCAN relaxation of the perfect supercell, in our DFT code (128 atoms): 72 s on 16 vCPUs (AMD EPYC).", "r²SCAN single points at the full cutoff, on the fine mesh with a search for lower electronic states, and on the coarse mesh, in our DFT code (128 atoms): 1,116 s on 16 vCPUs (Intel Xeon).", "single points in PBEsol, RPBE, optB86b-vdW, in our DFT code, 2 runs (127 to 128 atoms): 131 to 164 s each on 8 vCPUs (AMD EPYC).", "relaxations of a reference crystal or molecule in each functional, in our DFT code, 8 runs (1 to 8 atoms): 5 to 62 s each on 8 vCPUs (AMD EPYC).", "a search for forms and paths with the learned potential PET-OMat-S 1.0, which only proposes structures (127 atoms): 1,239 s on 8 vCPUs (AMD EPYC).", "a stretch of the search for the lowest path, which is many r²SCAN relaxations and elastic bands, in our DFT code, 2 runs (127 atoms): 523 to 1,124 s each on one H100.", "a search for forms and paths with the learned potential PET-MAD-S 1.6, which only proposes structures (127 atoms): 2,213 s on 8 vCPUs (Intel Xeon).", "r²SCAN single points at the full cutoff, on the fine mesh with a search for lower electronic states, and on the coarse mesh, in our DFT code, 6 runs (127 to 128 atoms): 37 to 86 s each on one H100.", "single points in PBEsol, RPBE, optB86b-vdW, in our DFT code, 2 runs (127 to 128 atoms): 11 to 87 s each on one H100.", "a search for single sites' forms with the learned potential PET-OMat-S 1.0, which only proposes structures, 2 runs (127 to 128 atoms): 63 to 412 s each on 4 vCPUs (AMD EPYC).", "r²SCAN relaxations of one site, in our DFT code, 2 runs (127 to 128 atoms): 73 to 121 s each on 8 vCPUs (AMD EPYC, AMD EPYC 9755).", "r²SCAN single points at the full cutoff, on the fine mesh with a search for lower electronic states, and on the coarse mesh, in our DFT code (127 atoms): 407 s on 32 vCPUs (AMD EPYC)."]}